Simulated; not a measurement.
{"formula": "Mn2Fe(PO4)3", "space_group": "C2/c", "property": "magnetic ground state among collinear orders", "method": {"name": "r²SCAN+U (U = 1.7 eV on Mn and 2.5 eV on Fe)", "program": "dft", "known_error": "On oxides and halides with a U in our tests, it told rightly whether a magnet has a net moment or is an antiferromagnet in 158 of 184, missed measured ordered moments by 0.3 μB on average, and gave an order to 10 of 11 that really have none. Its competing phases and elements may have used any of our builds. Put on one zero, their energies agreed within 0.13 meV per atom in nine of ten, but about one magnetic run in fifty ended in another state."}, "notes": ["The moments are spins alone, and a site's is that within a sphere whose radius is about 0.4 of its atom's shortest bond.", "A label such as O6 counts that element's sites, in the structure's order.", "In our tests on oxides, the gap in r²SCAN with a U missed measured ones by 0.5 eV on average, and was about as often too wide as too narrow.", "With a U, an order of the d orbitals can distort a crystal far more than it really does."], "caution": "Some of these results are doubtful; see the notes after them.", "values": {"magnetic_order": "ferrimagnetic", "kind_of_order_is_decided_in_this_method": false, "net_moment_μB_per_formula_unit": 3.0, "magnetisation_T": 0.16, "site_moments_μB": {"Mn": 3.28, "Fe": -4.02, "O6": -0.06, "O3": -0.07, "O5": -0.08, "O4": 0.04}, "list_of_orders": [{"order": "spins opposed in all of the Fe–Mn pairs at 2.94 Å, all of the Mn–Mn pairs at 4.25 Å and all at 4.91 Å", "energy_meV_per_magnetic_atom": -21}, {"order": "the ground state's order (spins opposed in all of the Fe–Mn pairs at 2.94 Å, none of the Mn–Mn pairs at 4.25 Å and none at 4.91 Å)", "energy_meV_per_magnetic_atom": -21}, {"order": "spins opposed in all of the Fe–Mn pairs at 2.94 Å, all of the Mn–Mn pairs at 4.25 Å and half at 4.91 Å", "energy_meV_per_magnetic_atom": -15.0}, {"order": "parallel spins", "energy_meV_per_magnetic_atom": 0}]}, "structure": {"cell": {"a": 14.088, "b": 8.511, "c": 8.644, "beta": 124.43}, "sites": [["Mn", "8f", 0.1054, 0.2452, 0.1446], ["Fe", "4c", 0.25, 0.25, 0], ["P", "4e", 0, 0.5367, 0.25], ["P", "8f", 0.1509, 0.1001, 0.5502], ["O", "8f", 0.0365, 0.145, 0.5158], ["O", "8f", 0.0468, 0.4357, 0.1632], ["O", "8f", 0.1001, 0.3543, 0.8938], ["O", "8f", 0.1658, 0.1481, 0.3992], ["O", "8f", 0.1707, 0.0835, 0.0675], ["O", "8f", 0.24, 0.1677, 0.7512]], "relaxed_in": "r²SCAN+U (U = 1.7 eV on Mn and 2.5 eV on Fe)", "starting_structure": "a calculated one from the Alexandria database"}, "ground_state": {"method": "r²SCAN+U", "program": "dft", "energy_above_hull_meV_per_atom": 76}, "notes_on_the_results": {"notes": ["By their coarse meshes of k-points, the list's energies can be several meV off.", "The crystal's relaxation began in space group R-3c with 36 atoms in the primitive cell, and didn't keep that symmetry.", "Another structure of this formula, one from the Materials Project in space group Pm, lies 63 meV per atom below the crystal.", "The magnetic order is undecided, since the lowest states are too close to rank with confidence. One of them has opposed spins and no net moment, and the values are for another. Spins are opposed in all of the Fe–Mn pairs at 2.93 Å.", "This is the lowest state found from 19 collinear starts. The list's distances and energies, per Mn or Fe atom, are from rougher runs with fewer k-points, on the structure relaxed from parallel spins. With the two compared states relaxed and with the full k-points, this state lies 22 meV per Mn or Fe atom below parallel spins. The order that is lowest in the list ends 0.1 meV per Mn or Fe atom above this one. The gap depends on the order: in r²SCAN+U and on the same k-points, another state, with opposed spins and no net moment, has a gap that is 0.19 eV wider. The list leaves out further states, from −14.3 up.", "The electrons with a U may settle in several states, and this is the lowest that a search found in this cell. The orbitals with a U have less symmetry than the starting structure, and the atoms were free to follow."]}}